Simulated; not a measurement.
{"property": "migration barrier, by several methods", "host": "HfO2", "host_structure": "monoclinic", "defect": "interstitial La", "charge": 3, "unpaired_electrons": 0, "definition": "The highest point of the lowest path that was found on which the guest can travel without end in at least one direction, counted from the defect's lowest form (a form is a relaxed local minimum), at a fixed charge and spin. As for diffusion in equilibrium, the path needn't pass through that form, though a guest that starts there has to get out of it first. The guest may take a host atom's site while that atom stays beside it (within 3.3 Å for the lowest form, unless the path has a lower one, and about 4.7 Å on the way, or 0.3 Å more in the larger cell). It leaves out the energy to form the defect, and any trapping at others. That path is r²SCAN's, for travel along [1 1 0]. Only this charge was tried. It needn't be the stable one at a given Fermi level.", "in_every_method": "The structures are r²SCAN's, in fixed supercells on the host's r²SCAN lattice, and the other methods' values are at those. A method shares the doubts of those that it builds on. There is no zero-point, thermal or spin–orbit term, and the two functionals have no added dispersion term. The values are for supercells with no spin polarisation, and a state with opposite moments on two parts of the defect can be lower. A charged cell has a uniform background, and no correction, which would nearly cancel in a barrier.", "check_against_measurements": "The only measured barriers of interstitials in oxides were of H, Li and He in TiO₂, SnO₂ and In₂O₃. The methods agreed far better with each other than with those. The search can miss a lower form or path, which no later method would mend, and a measured barrier can include trapping or be along a harder direction.", "methods": [{"method": "r²SCAN", "program": "dft", "how": "Plane-wave PAW DFT, on the host's r²SCAN lattice, with the supercell fixed and all atoms free. Forms were relaxed from many starts and joined by climbing-image elastic bands, in r²SCAN at 420 eV, in 96 sites with one mean-value k-point. The search then went on from its low forms and hops in 240 sites with the Γ point. In all it took 231 relaxations and 141 bands in r²SCAN. r²SCAN's barrier is from single points on the deciding structures, at 520 eV with one mean-value k-point. Those runs were made earlier, and aren't among the times below.", "known_error": "It missed 5 measured barriers in oxides by 0.42 eV on average (at worst 1.16 too low).", "doubts": ["Some of these results are doubtful; see the notes after them."], "barrier_eV": 2.03, "notes_on_the_results": {"doubts": ["In r²SCAN a form with the displaced host atom further from the guest, or the host further rearranged, lies up to 0.1 eV below the lowest compact form. It isn't the zero here, so the barrier may be too low by that much, or the defect may break up before it travels."]}}, {"method": "HSE06", "program": "dft", "how": "r²SCAN's value, plus the change from r²SCAN to HSE06 in self-consistent single points, in 96 sites at 520 eV with one mean-value k-point.", "known_error": "It missed 5 measured barriers in oxides by 0.44 eV on average (at worst 1.17 too low).", "barrier_eV": 2.08}, {"method": "RPA+ on r²SCAN's orbitals", "program": "dft", "how": "r²SCAN's value, plus the change from r²SCAN to exact exchange with random-phase correlation and a local short-range correction, evaluated once on r²SCAN's orbitals. That is for the whole cell of 96 sites at 500 eV, without the cores' correlation, at the one k-point (½, ½, 0).", "known_error": "It missed 5 measured barriers in oxides by 0.47 eV on average (at worst 1.16 too low). Another k-point moved its change by up to 0.24 eV in a test with a small gap, and by 0.03 or less in four others.", "barrier_eV": 2.09, "each_run_with_its_scf": ["62.9 minutes on 60 vCPUs, with 39 GiB", "60.3 minutes on 60 vCPUs, with 39 GiB"]}, {"method": "RPA+ on HSE06's orbitals", "program": "dft", "how": "HSE06's value, plus the change from HSE06 to exact exchange with random-phase correlation and a local short-range correction, evaluated once on HSE06's orbitals. That is for the whole cell of 96 sites at 500 eV, without the cores' correlation, at the one k-point (½, ½, 0).", "known_error": "It missed 5 measured barriers in oxides by 0.47 eV on average (at worst 1.16 too low). Other k-points moved its change by up to 0.05 eV in five hops in Si and Ge.", "barrier_eV": 2.09, "each_run_with_its_scf": ["36.9 minutes on 60 vCPUs, with 62 GiB", "77.2 minutes on 60 vCPUs, with 63 GiB"]}, {"method": "CCSD(T) embedded in RPA+", "program": "dft", "how": "The value in RPA+ on HSE06's orbitals, plus the change when coupled cluster with singles, doubles and perturbative triples replaces it for a region around the defect, in the same cell and at the same k-point. It keeps about 8 to 11 virtual natural orbitals for each occupied one, with an MP2 correction for more. The rest of the crystal stays in RPA+.", "known_error": "It missed 5 measured barriers in oxides by 0.46 eV on average (at worst 1.13 too low). A larger region or more virtual orbitals moved it by up to 0.03 eV in five simple closed-shell hops.", "why_null": "It wasn't run, since a region of whole shells, with all the nearest neighbours of the atoms that change, would have over about 48 occupied orbitals, the limit that was set for these machines' memory.", "barrier_eV": null}], "structures": {"about": "r²SCAN's places in the smaller cell, in Å, of the atoms near the change, at the minimum and then at the saddle, where like atoms are paired by nearness. The saddle needn't lie beside the minimum, so the arrows needn't show a single hop, and an atom's periodic image may be nearer to the guest than the place that is shown.", "unit_cell_ang": [[5.114, 0.0, 0.0], [0.0, 5.182, 0.0], [-0.871, 0.0, 5.223]], "supercell_ang": [[-1.741, 0.0, 10.446], [9.357, 0.0, 5.223], [-0.871, 10.363, 5.223]], "atoms": ["La 0.00 0.00 0.00 → 1.04 0.37 -1.73", "Hf 0.63 2.90 0.92 → -0.31 0.25 0.56", "Hf 0.42 2.47 -2.52 → 0.92 3.02 -3.30", "O 2.22 3.54 -2.29 → 2.19 3.65 -2.01", "O -0.29 3.96 -3.78 → -0.40 4.14 -4.19", "O 1.79 4.40 0.36 → 1.72 4.47 0.41", "O 1.35 1.92 -0.63 → 1.10 1.88 -0.12", "O -1.27 -1.40 1.35 → -1.22 -1.27 1.47", "O 0.81 1.18 2.04 → 0.61 0.84 2.24", "O -1.57 1.57 1.23 → -1.72 1.51 1.25", "O 1.55 0.90 -3.15 → 1.95 1.21 -3.50", "O -1.01 3.98 1.50 → -1.07 3.96 1.19", "O 2.58 4.41 -4.93 → 2.23 4.07 -4.57", "O 1.24 3.53 2.86 → 1.20 3.63 3.05", "O -1.19 1.38 -1.59 → -1.27 1.15 -1.31", "O 2.03 -0.69 0.39 → 1.66 -0.78 0.37", "O -0.73 1.43 -4.10 → -0.53 1.55 -4.06", "O -0.85 -1.39 -1.50 → -0.64 -1.28 -1.18", "O -0.48 3.84 -0.95 → -0.56 3.99 -1.52", "O 2.09 -1.63 -2.21 → 2.18 -1.57 -2.27", "Hf -0.78 2.39 3.15 → -0.51 2.54 2.75", "O -0.25 -1.27 -3.94 → -0.15 -1.11 -3.78", "O 4.00 1.34 -1.61 → 3.84 1.30 -1.54", "Hf 3.21 2.89 -0.52 → 2.84 2.91 -0.19", "Hf -0.07 5.65 0.10 → -0.02 5.45 0.04", "Hf 3.29 -0.15 -2.96 → 3.64 -0.17 -3.13", "O 2.00 1.76 -5.74 → 1.98 1.84 -5.88", "Hf -2.72 -0.20 2.27 → -2.82 -0.12 2.40", "O 1.59 6.13 -3.23 → 1.56 6.10 -3.28", "O -3.40 -0.75 0.33 → -3.35 -0.71 0.38", "Hf 0.84 5.50 -5.08 → 0.79 5.59 -5.22", "Hf -1.87 -0.14 -2.96 → -1.90 -0.10 -2.91", "Hf -2.32 2.83 -0.33 → -2.13 2.88 -0.44", "Hf 2.51 5.12 2.29 → 2.42 5.10 2.28", "O 3.54 1.50 1.05 → 3.54 1.39 1.12", "Hf 3.33 5.07 -3.02 → 3.35 5.12 -2.91", "Hf 2.49 -0.10 2.29 → 2.45 -0.14 2.28"]}, "run_times": ["r²SCAN single point, in the DFT code, 2 runs (97 atoms): 16 to 17 s each on 16 vCPUs (AMD EPYC).", "HSE06 single point, in the DFT code, 2 runs (97 atoms): 81 to 82 s each on 16 vCPUs (AMD EPYC).", "RPA+ single point on r²SCAN's orbitals, in the DFT code, 2 runs (97 atoms): 3,618 to 3,772 s each on 60 vCPUs (Intel Xeon).", "RPA+ single point on HSE06's orbitals, in the DFT code, 2 runs (97 atoms): 2,215 to 4,635 s each on 60 vCPUs (AMD EPYC, Intel Xeon)."]}